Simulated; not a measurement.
{"formula": "RhSbS", "space_group": "P2_13", "property": "large polarons", "method": {"name": "r²SCAN, by Fröhlich's model and Feynman's solution of it, from the band masses, the Born charges and the vibrations at Γ", "program": "our DFT code", "known_error": "In our tests on six simple semiconductors and halides, the electrons' coupling lay within 20% of the value that follows from measurements in five (listed by Devreese, arXiv:cond-mat/0004497) and was half of it in CuCl (whose measured phonon we took from memory), and holes, edges of d or f bands and compounds of Pb, Bi or Po weren't tested."}, "notes": ["Spin–orbit coupling is left out. Where an edge is made of the levels of Sb, other than s levels, it can change that carrier's mass severalfold, and the other values change with the mass.", "Masses are in electron masses, at the polar phonons' energy from each band edge, and α is the Fröhlich coupling. The model leaves out short-range forces, which can trap a carrier whatever its α.", "Here k is in the reciprocal vectors of the cell that is given."], "caution": "Some of these results are doubtful; see the notes after them.", "structure": {"cell": {"a": 6.07}, "sites": [["Rh", "4a", 0.261, 0.261, 0.261], ["Sb", "4a", 0.6296, 0.6296, 0.6296], ["S", "4a", 0.8674, 0.8674, 0.8674]], "relaxed_in": "r²SCAN", "starting_structure": "a calculated one from the Materials Project"}, "values": {"electron_frohlich_coupling": 0.413, "electron_polaron_binding_meV": 12, "electron_polaron_mass_m_e": 2.5, "hole_frohlich_coupling": 0.183, "hole_polaron_binding_meV": 5.2, "hole_polaron_mass_m_e": 0.45, "mean_longitudinal_polar_phonon_meV": 28}, "ground_state": {"method": "r²SCAN", "program": "our DFT code", "energy_above_hull_meV_per_atom": 0, "magnetic_order": "none"}, "notes_on_the_results": {"notes": ["ε∞ is 17.63 and ε₀ is 22.6, and 1/ε∞ − 1/ε₀, as a mean over directions, is 0.0125. The longitudinal polar modes that screen most lie between 24 and 30 meV.", "Electrons, at a point near k = (0.2, 0, 0): the conductivity mass is 2.3, and α uses ⟨√m⟩² = 2.2. Summed over the polar modes, α is 0.41, and with a mean phonon of 28 meV the length √(ħ/2mω) is 7.8 Å. The polaron is bound by 11.6 meV, and its mass is 2.5. By direction and band, the masses run from about 1.2 to 3.9 or more, so one mass stands for them only roughly. Another valley at a point near k = (0.45, 0.45, 0.45), 0.06 eV further from the gap, is left out.", "Holes, at a point near k = (0.38, 0.35, 0): the conductivity mass is 0.44, and α uses ⟨√m⟩² = 0.44. Summed over the polar modes, α is 0.18, and with a mean phonon of 28 meV the length √(ħ/2mω) is 17.6 Å. The polaron is bound by 5.2 meV, and its mass is 0.45.", "Each band within 0.12 eV of an edge is calculated out to 0.4 Å⁻¹ from it, and interpolated smoothly between the calculated directions. The conductivity mass is from the carriers' mean squared speed in those bands, by Boltzmann's weights. Their kT is set to two fifths of the phonons' energy, so that a parabolic band's current would be carried at that energy.", "For the coupling and the range of masses, a band is taken as a parabola in each direction, which understates α and the polaron's mass where it flattens further out. Where it doesn't reach the phonons' energy, the parabola is fitted where it comes nearest to that, and is rough. In the coupling, a split-off band counts by its Boltzmann factor at 300 K, or is left out if it's over 0.04 eV away and flat in some direction. A polaron's mass is the conductivity mass times the factor that Feynman's whole solution gives for the ellipsoid that best fits its band.", "With so narrow a calculated gap, ε∞ and a light band's mass can be far off, and the polarons' values with them.", "The remaining notes are on the crystal's structure and ground state.", "Only estimates put some other structures of this formula higher, so one may still be lower. They rest partly on a stored DFT result in VASP's r²SCAN+D3, shifted by a fit to the scale of our DFT code's r²SCAN, and partly on a structure that a learned potential relaxed, and DFT didn't.", "Without spin–orbit coupling, a narrow gap in r²SCAN of a compound of Sb, Te, Hg or Tl can be too wide as well as too narrow."]}, "run_times": {"this_property": ["Our DFT code, r²SCAN DFPT Γ-point phonons, permittivity and Born charges with their ground state (12 atoms, 5×5×5 k-mesh, 5×5×5 k-mesh for the density and further k-points of its own for the field's response): 40 s on 16 vCPUs (AMD EPYC).", "Our DFT code, r²SCAN single point with band energies, 2 runs (12 atoms, 54 k-points): 11 s (bands at 98 k-points) and 21 s (bands at 196 k-points) on 16 vCPUs (AMD EPYC).", "Our DFT code, r²SCAN single point with band energies, 3 runs (12 atoms, 54 k-points, bands at 7 k-points): 5 to 7 s each on 4 vCPUs, summing to 19 s.", "Together these used 20 vCPU-minutes."]}}